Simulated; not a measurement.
{"formula": "SrCoAs2O7", "space_group": "P2_1/c", "property": "effective masses", "method": {"name": "r²SCAN+U without spin–orbit coupling or phonons, as the bare bands' conductivity masses, averaged over each edge's carriers at 300 K", "program": "The DFT code and BoltzTraP2 26.3.1"}, "notes": ["A carrier's mass is the harmonic mean over directions.", "The distance to the next band is the least at one k-point, among the states within 0.1 eV of the edge.", "The moments are held in their order, which a real crystal may have lost at 300 K. Another order, even of nearly the same energy, can halve or double a heavy mass.", "Values are capped at 50 mₑ. A heavier mass is only rough, and the interpolation's noise can make it far too light.", "These masses can depend strongly on the U, and with the same U two codes differed by a quarter in one of our tests. Real carriers in such a crystal may hop as small polarons, which are left out.", "The remaining notes are on the crystal's structure and ground state.", "In our tests on oxides, the gap in r²SCAN with a U missed measured ones by 0.5 eV on average, and was about as often too wide as too narrow.", "r²SCAN+U can choose the wrong magnetic order, or give one to a crystal that really has none."], "caution": "Some of these results are doubtful; see the notes after them.", "structure": {"cell": {"a": 5.54, "b": 8.386, "c": 14.119, "beta": 112.02}, "sites": [["Sr", "4e", 0.0101, 0.1708, 0.22], ["Co", "4e", 0.276, 0.6424, 0.6073], ["As", "4e", 0.3388, 0.1961, 0.0144], ["As", "4e", 0.4183, 0.0241, 0.6636], ["O", "4e", 0.0977, 0.1746, 0.9003], ["O", "4e", 0.1757, 0.0472, 0.7041], ["O", "4e", 0.2724, 0.0996, 0.1068], ["O", "4e", 0.3068, 0.6182, 0.7646], ["O", "4e", 0.3175, 0.1001, 0.5388], ["O", "4e", 0.3544, 0.6558, 0.4746], ["O", "4e", 0.501, 0.6651, 0.1539]], "relaxed_in": "r²SCAN+U (U = 2.3 eV on Co)", "starting_structure": "a measured one from the Crystallography Open Database"}, "values": {"electron_mass_mₑ": 0.51, "electron_masses_by_direction_mₑ": {"at 13° from the normal to the ab plane": 0.46, "at 13° from a": 0.52, "along b": 0.56}, "electron_density_of_states_mass_mₑ": 0.5, "effective_density_of_conduction_states_at_300_K_per_cm3": 8.8e+18, "conduction_bottom_at": "Γ", "distance_to_the_next_conduction_band_of_its_spin_eV": 0.39, "hole_mass_mₑ": 42, "hole_masses_by_direction_mₑ": {"at 12° from a": 22, "at 12° from the normal to the ab plane": "over 50", "along b": "over 50"}, "hole_density_of_states_mass_mₑ": 14, "effective_density_of_valence_states_at_300_K_per_cm3": 1.4e+21, "valence_top_at": "Γ", "distance_to_the_next_valence_band_of_its_spin_eV": 0.0}, "ground_state": {"method": "r²SCAN+U", "program": "dft", "energy_above_hull_meV_per_atom": 0, "magnetic_order": "antiferromagnetic", "kind_of_order_is_decided_in_this_method": false}, "notes_on_the_results": {"notes": ["Holes, whose edge lies at Γ: 22.0 mₑ at 12° from a, 53 at 12° from the normal to the ab plane and 150 along b, with a harmonic mean of 42.3. Their density-of-states mass, with all bands and valleys, is 14.5 mₑ. At the edge's own wavevector, the next band of its spin lies 0.04 eV lower. Among the states within 0.1 eV of the edge, that vertical distance falls to zero.", "The remaining notes are on the crystal's structure and ground state.", "The magnetic order is undecided, since the lowest states are too close to rank with confidence.", "The gap depends on the order: in r²SCAN+U and on the same k-points, another state, with a net moment of 1.5 μB per formula unit, has a gap that is 0.07 eV narrower."], "on_the_method": {"known_error": "We have no test on magnets or on bands as narrow as its holes', whose masses depend strongly on the functional and the U, and whose real carriers often hop as small polarons."}}, "run_times": {"this_property": ["r²SCAN+U single point with band energies, 8 runs (44 atoms, 60 k-points, spin-polarised): from 81 s (bands at 5 k-points) to 5.8 min (bands at 160 k-points) on 16 vCPUs (AMD EPYC), summing to 32 min.", "BoltzTraP2, band interpolation and Boltzmann transport (44 atoms, 16 bands, 245 irreducible k-points): 17 s on 4 vCPUs (AMD EPYC).", "Together these used 8.5 vCPU-hours."]}}